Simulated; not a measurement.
{"formula": "Ti3Rh2Pd", "space_group": "P4/mmm", "property": "magnetic ground state among collinear orders", "method": {"name": "r²SCAN", "program": "dft", "known_error": "On metals with no moment on V to Ni or in an f shell in our tests, it told rightly whether a magnet has a net moment or is an antiferromagnet in 4 of 7, gave moments to 7 of 18 that have no magnetic order, and made weak magnets' moments several times too large. Its competing phases and elements may have used any of our builds. Put on one zero, their energies agreed within 0.13 meV per atom in nine of ten, but about one magnetic run in fifty ended in another state."}, "notes": ["The moments are spins alone, and a site's is that within a sphere whose radius is about 0.4 of its atom's shortest bond.", "A label such as Ti1 counts that element's sites, in the structure's order.", "The polarisation is averaged over about 0.1 eV.", "r²SCAN can give a metal moments that are too large, or that the real one lacks, and can choose the wrong order."], "caution": "Some of these results are doubtful; see the notes after them.", "values": {"magnetic_order": "ferromagnetic", "kind_of_order_is_decided_in_this_method": true, "net_moment_μB_per_formula_unit": 1.7, "magnetisation_T": 0.22, "site_moments_μB": {"Ti1": -0.13, "Ti2": 0.68, "Rh": 0.05, "Pd": 0.06}, "spin_polarisation_at_fermi_level_percent": 25, "list_of_orders": [{"order": "parallel spins", "energy_meV_per_magnetic_atom": 0}, {"order": "spins opposed in none of the Ti2–Ti2 pairs at 2.94 Å, all at 3.71 Å and none at 6.77 Å", "energy_meV_per_magnetic_atom": 5.8}, {"order": "spins opposed in none of the Ti2–Ti2 pairs at 2.94 Å, none at 3.71 Å and all at 6.77 Å", "energy_meV_per_magnetic_atom": 8.1}, {"order": "spins opposed in none of the Ti2–Ti2 pairs at 2.94 Å, all at 3.71 Å and all at 6.77 Å", "energy_meV_per_magnetic_atom": 11.3}]}, "structure": {"cell": {"a": 2.938, "c": 10.484}, "sites": [["Ti", "1a", 0, 0, 0], ["Ti", "2g", 0, 0, 0.3231], ["Rh", "2h", 0.5, 0.5, 0.1534], ["Pd", "1d", 0.5, 0.5, 0.5]], "relaxed_in": "r²SCAN", "starting_structure": "a calculated one from the Alexandria database"}, "ground_state": {"method": "r²SCAN", "program": "dft", "energy_above_hull_meV_per_atom": 24}, "notes_on_the_results": {"notes": ["By their coarse meshes of k-points, the list's energies can be several meV off.", "This is the lowest state found from 14 collinear starts. The list's distances and energies, per magnetic atom, are from rougher runs with fewer k-points, on the structure relaxed from parallel spins. With the two compared states relaxed and with the full k-points, the best other state lies 7.2 meV per magnetic atom higher. The list leaves out further states, from +18.0 up. The atoms that count as magnetic here are 2/3 of the Ti."]}}